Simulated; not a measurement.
{"formula": "Zr5Rh2Al4", "space_group": "Pbam", "property": "optical response and colour of a metal", "method": {"name": "r²SCAN", "program": "dft", "known_error": "In our tests on 21 metals, its reflectance near 633 nm missed the measured one by 4 percentage points in the median, but by 19 to 28 in copper, TiN and AuAl₂, and in an earlier test by 38 in VN."}, "notes": ["The spectrum is that of independent particles, without local fields or spin–orbit coupling. The free electrons' damping isn't calculated, but taken as 0.1 eV. The transitions between bands are smeared by 0.1 eV, and their lifetimes, which would smooth peaks and dips, are left out.", "A reflectance is a flat surface's at normal incidence, and the colour is that of its mirror reflection in daylight. They and ε are means over polarisations. The film is free-standing and has that mean ε, and the sunlight is AM1.5G. The sphere is far smaller than the wavelength, and a value for a range is a mean over photon energy.", "The lowest plasmon is taken as the first energy at which ε₁ rises through zero with an ε₂ under 2, or under 5 if that zero is sharp. The strongest peak of energy loss can lie far higher. Over 8 eV ε₁ often grazes zero, so the plasmon can be many eV wide, and another zero could have counted. Its energy hasn't been tested against measurement."], "values": {"unscreened_plasma_energy_of_free_electrons_eV": 2.66, "least_unscreened_plasma_energy_over_polarisations_eV": 1.37, "polarisation_of_plasmon_and_onset": "along c", "lowest_plasmon_eV": 15.86, "interband_onset_eV": null, "reflectance_percent": {"450 nm": 55, "550 nm": 56, "633 nm": 57, "650 nm": 58}, "permittivity_at_633_nm": {"ε1": 0.08, "ε2": 25}, "interband_ε2": {"0.5 eV": 67, "0.75 eV": 52, "1 eV": 43, "1.25 eV": 36, "1.5 eV": 32, "2 eV": 24, "3 eV": 15, "5 eV": 9.3}, "colour_CIELAB": {"L*": 80, "a*": -1, "b*": 2, "C*": 2}, "sunlight_absorbed_by_an_opaque_piece_percent": 41, "daylight_through_a_10_nm_film_percent": 19, "width_of_hyperbolic_range_eV": 0.0, "absorption_of_a_small_sphere_in_water_um2_per_um3": {"400 to 700 nm": 13, "700 to 1350 nm": 4.1}, "mean_interband_ε2_from_800_to_2500_nm": 45}, "structure": {"cell": {"a": 7.365, "b": 16.82, "c": 3.336}, "sites": [["Zr", "2a", 0, 0, 0], ["Zr", "4g", 0.1304, 0.4237, 0], ["Zr", "4g", 0.2443, 0.2194, 0], ["Rh", "4h", 0.035, 0.3076, 0.5], ["Al", "4h", 0.0723, 0.8501, 0.5], ["Al", "4h", 0.2092, 0.5703, 0.5]], "relaxed_in": "r²SCAN", "starting_structure": "a guess, made by putting other elements into another crystal's structure, and relaxing or resizing it with learned potentials"}, "ground_state": {"method": "r²SCAN", "program": "dft", "energy_above_hull_meV_per_atom": 40, "magnetic_order": "none"}, "notes_on_the_results": {"notes": ["The free electrons' plasma energy is 2.66 eV (2.2 along a, 1.4 along b and 3.8 along c). The plasmon is given for light polarised along c, where the crystal conducts best. That polarisation's ε₁ first rises through zero at 1.03 eV, but with an ε₂ of 30 that is too damped to count as a plasmon. The lowest zero that is sharp, or has little loss, is the plasmon at 15.86 eV.", "For light polarised along c, the ε₂ of the transitions between bands is already over 1 at 0.3 eV, the lowest energy that is looked at, so no onset is given. A clear window, in which it stays under 1 just above the plasmon, is looked for only where the plasmon lies under 5 eV.", "At 633 nm, by axis, ε is −2.1 + 24i along a, 1.9 + 26i along b and 0.45 + 24i along c. Depending on the polarisation, it reflects 58% along a, 57% along b and 56% along c, a contrast of 2 points.", "The absorption of a small sphere of it in water has no strong, clear peak between 0.5 and 5 eV, but rises to 56 μm² per μm³ by 5 eV. The sphere's plasmon needs ε₁ near −3.5 and a small ε₂.", "From 0.3 eV, the lowest energy that is looked at, to 2.29 eV, ε₁ is negative for one polarisation and positive for another. But to count as hyperbolic it has to be larger in size than ε₂ in both, and no such range is 0.05 eV wide. Within that stretch it comes nearest at 0.30 eV, where ε is 29 + 104i along a, 51 + 51i along b and −111 + 132i along c."]}, "run_times": {"this_property": ["r²SCAN single point with independent-particle optics (22 atoms, 144 k-points, 72-point k-mesh for the optics, 300 bands, k·p interpolation between the k-points): 1.7 min on 16 vCPUs (AMD EPYC)."]}}